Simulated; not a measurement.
{"property": "adsorption energy", "adsorbate": "GaMe3", "adsorbate_name": "trimethylgallium", "adsorbate_formula": "C3H9Ga", "surface": "α-quartz SiO₂(10-10) with 7.6 vicinal silanols per nm²", "series": ["Adsorption of the compounds MMe3 on α-quartz SiO₂(10-10) with 7.6 vicinal silanols per nm², changing the central atom M", "Adsorption of GaMe3 on hydroxylated SiO₂, changing its form and face"], "definition": "The energy of the slab with one adsorbate, less those of the relaxed clean slab and the free adsorbate, so that a negative one means binding. It has no zero-point, thermal or spin–orbit term.", "method": "Plane-wave PAW DFT, with a dipole correction and Gaussian smearing of 0.01 eV, extrapolated to none. r²SCAN+rVV10 relaxed the slabs at a cutoff of 570 eV with the Γ point. rev-vdW-DF2, RPBE-D3, HSE06-D3 and ωB97M-V are self-consistent single points on those structures, at 510 eV (570 for ωB97M-V). D3 is the dftd3 library's, with zero damping for RPBE and Becke–Johnson damping for HSE06. The free adsorbate is in a box, at Γ, relaxed from a conformer that the learned potential OrbMol chose. The DFT code's cutoffs are the middle of a smooth edge, and its single points have its search for lower electronic states. The slab's runs have no spin, and that with the adsorbate was tested for a magnetic state.", "slab": "The slab was cut from the bulk crystal, with six planes of Si. Its lowest layers are held at the bulk's places, and their cut bonds are capped with OH. Its top was annealed with the learned potential PET-MAD-S 1.6, and r²SCAN+rVV10 then chose among several forms. Its cell has 30 Si, 70 O and 20 H, and one adsorbate on one side, which is 0.76 per nm².", "search": "The learned potential PET-MAD with D3 and another learned potential proposed poses from 240 starts and 48 further moves. DFT took a few steps in 10 trials, and went on to relax 5. The search was for the whole molecule, and didn't look for its reactions, whose products may lie much lower. Starts were put in contact, so a barrier may lie between the gas and a structure here.", "known_errors": "Against 14 measured energies of small molecules on hydroxylated silica, r²SCAN+rVV10 failed our check. It missed them by 0.51 eV on average (95% of their mean), mostly binding too strongly, and changes between like cases by 0.30 eV (326%). The other methods' errors in the energies were 83% in rev-vdW-DF2, 78% in RPBE-D3, 101% in HSE06-D3 and 93% in ωB97M-V. All but one of those cases set a powder against the best site of a small patch of glass, which has deep hollows and strained Si. They leave out additions across a Si–O bond, by a rule made after the first results. On quartz, the one crystal, r²SCAN+rVV10's error was 5%. None of those adsorbates had Ga. In 76 adsorptions of molecules on silicon and, less often, its oxide and nitride, mostly weak ones, the mean differences from our values corrected to CCSD(T) were 8% (0.05 eV) for r²SCAN+rVV10, 10% for rev-vdW-DF2, 12% for ωB97M-V, 15% for RPBE-D3 and 17% for HSE06-D3. In 70 random cases, two searches that were at least as thorough as this one differed by over 0.05 eV in five (by up to 1.2 eV, or about 50%), and in a sixth only one of them found a minimum with the molecule whole. So a lower structure is missed in a few per cent or more. In 25 cases, 1.3 to 2 times the area moved the energy by 0.02 eV on average (1%), and 0.19 at most. In 27 cases on nine crystalline faces, a slab half as thick again moved it by 0.01 eV on average (1%) and 0.08 at most, but on rutile TiO₂(110) the thickness moved it by up to 0.3 eV (12%).", "adsorption_energy_eV": {"r²SCAN+rVV10": -0.77, "rev-vdW-DF2": -0.57, "RPBE-D3": -0.51, "HSE06-D3": -0.76, "ωB97M-V": -0.75}, "agreement": "The 5 functionals agree on the sign. They span 0.26 eV, or 34% of r²SCAN+rVV10's value.", "log10_of_the_desorption_rate_per_s": {"about": "Only an estimate, which takes the binding energy for the barrier. Its prefactor of 1e16 per second is assumed, and could be off by two or three powers of ten. Each 0.1 eV of error in the energy is about another, and r²SCAN+rVV10 mostly binds too strongly, so the true rate is probably higher, and may lie outside the range. A reaction may come first.", "150 °C": {"r²SCAN+rVV10": 7, "range_over_the_functionals": [7, 10]}, "300 °C": {"r²SCAN+rVV10": 9, "range_over_the_functionals": [9, 12]}}, "in_r²SCAN+rVV10": {"geometry": {"about": "A bond here is a distance within 0.4 Å of the sum of two covalent radii, or 0.3 Å with H.", "binding": "Its Ga is bonded to 1 O of the surface.", "bonds_to_the_surface": {"adsorbate Ga (which had bonds to 3 C) to surface O (which had bonds to 1 H and 1 Si)": {"ang": [2.18], "bond_index_ICOBI": [0.29]}}, "height_of_its_lowest_C_over_the_outermost_O_ang": 2.1, "its_most_changed_bonds_free_and_adsorbed_ang": {"Ga–C": [[1.96, 1.982], [1.96, 1.981], [1.96, 1.967]]}, "angles_free_and_adsorbed_deg": {"at its bonded Ga": [[119.9, 120.0, 120.1], [117.7, 119.3, 119.3]]}, "largest_move_in_the_slab_but_for_H_ang": {"O": 0.23}, "shortest_distance_to_its_periodic_images_ang": 6.18}, "parts_of_the_energy_eV": {"straining_the_slab": 0.24, "straining_the_adsorbate": 0.11, "between_its_periodic_images_without_the_slab": 0.0, "joining_the_two_in_those_shapes": -1.12}, "rVV10's_term_within_the_whole_eV": -0.31, "bader_charges_e": {"net_on_the_adsorbate's_atoms": 0.0, "at_its_closest_bonds_before_and_after": {"adsorbate Ga (which had bonds to 3 C)": [1.31, 1.4], "surface O (which had bonds to 1 H and 1 Si)": [-1.49, -1.5]}}, "dipole_of_the_free_adsorbate_debye": 0.0, "shift_of_the_vacuum_level_on_adsorption_eV": 0.01, "other_relaxed_structures": [{"binding": "Its Ga is near enough to the surface's O for a long or partial bond.", "closest_bonds": ["adsorbate Ga (which had bonds to 3 C) to surface O (which had bonds to 1 H and 1 Si), 2.47 Å"], "energy_from_the_same_zero_eV": -0.58}], "structure": {"about": "In Å, from the slab's nearest atom, with z along the outward normal.", "cell_ang": [[11.121, 0.0, 0.0], [0.937, 11.766, 0.0], [0.0, 0.0, 30.0]], "adsorbate": ["Ga -2.96 -0.92 1.68", "C -3.14 -2.88 1.52", "H -3.55 -3.32 2.43", "H -2.16 -3.34 1.34", "H -3.83 -3.13 0.71", "C -1.15 -0.18 2.05", "H -0.36 -0.88 1.77", "H -1.01 0.04 3.11", "H -1.01 0.77 1.52", "C -4.54 0.16 2.13", "H -4.33 1.24 2.09", "H -5.37 -0.04 1.44", "H -4.89 -0.06 3.13"], "nearest_atoms_of_the_slab": ["H 0.00 0.00 0.00", "H -2.72 -4.67 -0.07", "O -2.96 -0.42 -0.44", "H -5.88 -4.27 -0.42", "H -3.31 0.50 -0.54", "O -2.14 -5.05 -0.74", "H -4.75 2.11 -0.43", "O 0.50 -0.35 -0.75", "H 1.15 -1.91 -0.42", "O -5.52 -5.17 -0.38", "O -1.83 -2.52 -1.50", "O -3.84 2.01 -0.75", "O -6.44 -2.65 -0.77", "O -6.02 -0.16 -1.58", "O -4.29 -2.01 -2.16", "O -6.96 1.91 -0.41", "Si -2.87 -1.33 -1.79", "Si -1.59 -4.06 -1.93", "O 1.56 -2.79 -0.41", "Si -5.87 -1.72 -1.98", "H -7.36 -2.55 -0.47", "H -1.47 -6.60 -0.40", "Si -7.06 1.06 -1.78", "O 0.80 2.18 -1.52"]}}, "orbital_levels_from_the_vacuum_eV": {"about": "A thin slab's edges differ from a thick crystal's, and may be those of either face. An empty level within 1.2 eV of the vacuum is left out.", "r²SCAN+rVV10": {"clean_slab_over_the_whole_zone": {"highest_filled": -8.49, "lowest_empty": -2.05}, "free_adsorbate": {"highest_filled": -6.41}, "with_the_adsorbate_on_the_mesh": {"highest_filled": -6.36, "lowest_empty": -2.05, "shares_of_those_on_the_adsorbate": [0.98, 0.02]}}, "HSE06": {"clean_slab_over_the_whole_zone": {"highest_filled": -9.4, "lowest_empty": -1.85}, "free_adsorbate": {"highest_filled": -7.02}, "with_the_adsorbate_on_the_mesh": {"highest_filled": -6.94, "lowest_empty": -1.86, "shares_of_those_on_the_adsorbate": [0.98, 0.01]}}}, "runs_below": "They are those on the slab with its adsorbate, and any that ran out of memory. The references' had like inputs, and are left out with their warnings. The first steps were stopped after six on purpose, which the DFT code can call a failure.", "run_times": ["relaxations with a learned potential, and not DFT (133 atoms): 40 s on one shared H100.", "search for poses with the learned potential PET-MAD-S 1.6.0 and D3 (133 atoms): 1,955 s on 16 vCPUs (AMD EPYC).", "r²SCAN+rVV10 first steps from several poses in the DFT code, 3 runs (133 atoms): 147 to 882 s each on 8 vCPUs (AMD EPYC, Intel Xeon).", "r²SCAN+rVV10 relaxation, 5 runs (133 atoms): 94 to 440 s each on 8 vCPUs (AMD EPYC, Intel Xeon).", "r²SCAN+rVV10 single point, 2 runs (133 atoms): 89 to 179 s each on 8 vCPUs (AMD EPYC).", "rev-vdW-DF2 and RPBE single points (133 atoms): 99 s on 8 vCPUs (Intel Xeon).", "HSE06 single point (133 atoms): 577 s on 8 vCPUs (Intel Xeon).", "ωB97M-V single point (133 atoms): 572 s on 8 vCPUs (AMD EPYC)."]}